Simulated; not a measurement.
{"formula": "Rb2MnI6", "space_group": "Fm-3m", "property": "relaxed structure and formation energy", "method": {"name": "r²SCAN+U+rVV10 (U = 1.7 eV on Mn)", "program": "dft", "known_error": "On oxides and halides with a U in our tests, it missed measured formation enthalpies by 0.03 eV per atom and volumes by 2% on average. Its competing phases and elements may have used any of our builds. Put on one zero, their energies agreed within 0.13 meV per atom in nine of ten, but about one magnetic run in fifty ended in another state."}, "notes": ["A learned potential took the relaxation's first steps, and DFT finished it. No distortion of lower symmetry was looked for, except any that an order of spins or orbitals brings, so the crystal may be unstable against one.", "The values with spin–orbit coupling rest on a further run, with no atom moved and the spins started along c. All the others leave it out.", "The hull is built from a list of measured and predicted phases of these elements, in the same method. Most of those were relaxed by a learned potential and then loosely by DFT, which in a few left the potential's cell as it was.", "The energies of the metals with a U, and of O₂, F₂ and Cl₂, each have a shift that is fitted to measured formation enthalpies.", "The states at the Fermi level are averaged over about 0.1 eV.", "The formation energy is relative to bcc Rb, Mn's fitted energy and solid I₂.", "Our list of phases has no other structure of this formula, so none was compared.", "r²SCAN+U+rVV10 can choose the wrong magnetic order, or give one to a crystal that really has none."], "caution": "Some of these results are doubtful; see the notes after them.", "structure": {"cell": {"a": 11.181}, "sites": [["Rb", "8c", 0.25, 0.25, 0.25], ["Mn", "4a", 0, 0, 0], ["I", "24e", 0.2468, 0, 0]], "relaxed_in": "r²SCAN+U+rVV10 (U = 1.7 eV on Mn)", "before_relaxation": {"source": "a calculated one from the Alexandria database", "space_group": "Fm-3m", "cell": {"a": 11.467}, "sites": [["Rb", "8c", 0.25, 0.25, 0.25], ["Mn", "4a", 0, 0, 0], ["I", "24e", 0.2367, 0, 0]]}}, "values": {"formation_energy_eV_per_atom": -0.987, "energy_above_hull_meV_per_atom": 81, "band_gap_eV": 0.0, "states_at_fermi_level_per_eV_per_atom": 0.54, "unenhanced_sommerfeld_coefficient_mJ_per_K2_per_mol_of_atoms": 1.27, "density_g_per_cm3": 4.69, "volume_Å3_per_atom": 38.82, "magnetic_order": "ferromagnetic", "kind_of_order_is_decided_in_this_method": false, "net_moment_μB_per_formula_unit": 3.09, "formation_energy_with_spin_orbit_eV_per_atom": -0.988, "band_gap_with_spin_orbit_eV": 0.0, "states_at_fermi_level_with_spin_orbit_per_eV_per_atom": 0.59, "dimensions_of_bonding": 3, "is_polar": false, "nearest_neighbours_Å": {"Mn–I": 2.76, "Rb–I": 3.95}, "neighbours": {"Rb": "12 I at 3.95 Å [RbI₁₂ cuboctahedron]", "Mn": "6 I at 2.76 Å [MnI₆ octahedron]", "I": "1 Mn at 2.76 Å and 4 Rb at 3.95 Å"}, "lowest_mixture_of_other_formulas": [{"formula": "RbI3", "space_group": "Pnma", "share_of_atoms": 0.444, "formation_energy_eV_per_atom": -0.905, "structure_is_from": "the Materials Project"}, {"formula": "Rb2MnI4", "space_group": "P2_1", "share_of_atoms": 0.389, "formation_energy_eV_per_atom": -1.347, "structure_is_by_analogy": true}, {"formula": "MnI2", "space_group": "P-3m1", "share_of_atoms": 0.167, "formation_energy_eV_per_atom": -0.848, "structure_is_from": "the Materials Project"}], "energy_above_that_mixture_meV_per_atom": 81}, "notes_on_the_results": {"notes": ["The magnetic order is undecided, since the orders that were compared may have ended in different structures or states.", "Occupations of the d shells' natural orbitals, out of 1 for each spin, with U = 1.7 eV on Mn: Mn, majority 1.00 × 3, 0.89 × 2 and minority 0.21 × 2, 0.04 × 3.", "The electrons with a U may settle in several states, and this is the lowest that a search found in this cell.", "The crystal comes out as a metal with its U, which suits insulators: a U favours moments, and an order of charges or orbitals that would open a gap can be missed."]}, "run_times": {"relaxation_and_ground_state": ["The learned potential PET-OMat, first guess at the structure, which DFT may not use (9 atoms): 12 s on 4 vCPUs (Intel Xeon).", "r²SCAN+U+rVV10 single point, 17 runs (9 atoms, spin-polarised): from 6 s to 21 s (both of those: 16 k-points, light settings) on 4 vCPUs (Intel Xeon), summing to 4.0 min.", "r²SCAN+U+rVV10 single point, 3 runs (spin-polarised, light settings): from 5 s (18 atoms, 32 k-points) to 14 s (36 atoms, 16 k-points) on 16 vCPUs, summing to 28 s.", "r²SCAN+U+rVV10 search for the lowest filling of the orbitals, 2 runs (9 atoms, 2×2×2 k-mesh, spin-polarised, light settings): 12 to 31 s each on 4 vCPUs (Intel Xeon).", "r²SCAN+U+rVV10 relaxation, 7 runs (spin-polarised): from 7 s (9 atoms, 7×7×7 k-mesh, 3 steps) to 1.7 min (36 atoms, 49 k-points, 5 steps) on 16 vCPUs, summing to 4.3 min.", "r²SCAN+U+rVV10 relaxation, 3 runs (spin-polarised): from 3.5 min (18 atoms, 196 k-points, 2 steps) to 14 min (36 atoms, 49 k-points, 6 steps) on 32 vCPUs (Intel Xeon), summing to 29 min.", "r²SCAN+U+rVV10 relaxation (18 atoms, 64 k-points, spin-polarised, 6 steps): 4.3 min on 16 vCPUs (AMD EPYC).", "r²SCAN+U+rVV10 single point (36 atoms, 100 k-points, spin-polarised): 7.8 min on 32 vCPUs (Intel Xeon).", "r²SCAN+U+rVV10 single point (18 atoms, 196 k-points, spin-polarised): 3.2 min on 16 vCPUs (Intel Xeon).", "r²SCAN+U+rVV10 single point with band energies, 2 runs (9 atoms, 8×8×8 k-mesh, spin-polarised): 10 s (bands at 11 k-points) and 16 s (bands at 47 k-points) on 16 vCPUs (Intel Xeon).", "r²SCAN+U+rVV10 single point with density of states (9 atoms, 4×4×4 k-mesh, 8×8×8 k-mesh for the density of states, spin-polarised): 10 s on 16 vCPUs (Intel Xeon).", "r²SCAN+U+rVV10+SOC single point with density of states (9 atoms, 4×4×4 k-mesh, 8×8×8 k-mesh for the density of states): 23 s on 16 vCPUs (Intel Xeon).", "Together these used 23 vCPU-hours."]}}